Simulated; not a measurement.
{"formula": "BaAg6P2", "space_group": "P4/mmm", "property": "optical response and colour of a metal", "method": {"name": "r²SCAN", "program": "dft", "known_error": "In our tests on 21 metals, its reflectance near 633 nm missed the measured one by 4 percentage points in the median, but by 19 to 28 in copper, TiN and AuAl₂, and in an earlier test by 38 in VN."}, "notes": ["The spectrum is that of independent particles, without local fields or spin–orbit coupling. The free electrons' damping isn't calculated, but taken as 0.1 eV. The transitions between bands are smeared by 0.1 eV, and their lifetimes, which would smooth peaks and dips, are left out.", "A reflectance is a flat surface's at normal incidence, and the colour is that of its mirror reflection in daylight. They and ε are means over polarisations. The film is free-standing and has that mean ε, and the sunlight is AM1.5G. The sphere is far smaller than the wavelength, and a value for a range is a mean over photon energy. The dip is the lowest clear local minimum from 390 to 750 nm, and its place is only rough.", "r²SCAN puts the filled d bands of Ag too high, so any transitions from them begin too low, in a true metal by some tenths of an eV.", "The lowest plasmon is taken as the first energy at which ε₁ rises through zero with an ε₂ under 2, or under 5 if that zero is sharp."], "structure": {"cell": {"a": 4.342, "c": 9.664}, "sites": [["Ba", "1a", 0, 0, 0], ["Ag", "1b", 0, 0, 0.5], ["Ag", "1d", 0.5, 0.5, 0.5], ["Ag", "4i", 0, 0.5, 0.303], ["P", "2h", 0.5, 0.5, 0.1655]], "relaxed_in": "r²SCAN", "starting_structure": "a calculated one from the Open Quantum Materials Database"}, "values": {"unscreened_plasma_energy_of_free_electrons_eV": 4.02, "least_unscreened_plasma_energy_over_polarisations_eV": 3.64, "polarisation_of_plasmon_and_onset": "along c", "lowest_plasmon_eV": null, "interband_onset_eV": null, "reflectance_percent": {"450 nm": 44, "550 nm": 43, "633 nm": 41, "650 nm": 42}, "permittivity_at_633_nm": {"ε1": -0.46, "ε2": 9.4}, "dip_in_reflectance": {"wavelength_nm": 400, "reflectance_percent": 38}, "interband_ε2": {"0.5 eV": 12, "0.75 eV": 14, "1 eV": 22, "1.25 eV": 30, "1.5 eV": 16, "2 eV": 9.0, "3 eV": 8.5, "5 eV": 5.3}, "plasmonic_quality_−ε1/ε2_at_633_nm": 0.05, "colour_CIELAB": {"L*": 72, "a*": -2, "b*": 0, "C*": 2}, "sunlight_absorbed_by_an_opaque_piece_percent": 50, "daylight_through_a_10_nm_film_percent": 42, "width_of_hyperbolic_range_eV": 0.0, "absorption_of_a_small_sphere_in_water_um2_per_um3": {"400 to 700 nm": 20, "700 to 1350 nm": 7.7}, "mean_interband_ε2_from_800_to_2500_nm": 20}, "ground_state": {"method": "r²SCAN", "program": "dft", "energy_above_hull_meV_per_atom": 59, "magnetic_order": "none"}, "notes_on_the_results": {"notes": ["The free electrons' plasma energy is 4.02 eV (3.6 across c and 4.7 along c). The plasmon is given for light polarised along c, where the crystal conducts best. That polarisation's ε₁ first rises through zero at 0.70 eV, but with an ε₂ of 17 that is too damped to count as a plasmon. That polarisation has no plasmon up to 21 eV.", "Up to 8 eV, the mean ε₂ of the transitions between bands has a local peak of 30 at 1.2 eV. For light polarised along c, the ε₂ of the transitions between bands is already over 1 at 0.3 eV, the lowest energy that is looked at, so no onset is given.", "At 633 nm, by axis, ε is 4.0 + 7.1i across c and −9.4 + 14i along c. Depending on the polarisation, it reflects 30% across c and 64% along c, a contrast of 34 points.", "The absorption of a small sphere of it in water has no strong, clear peak between 0.5 and 5 eV, but rises to 81 μm² per μm³ by 5 eV. The sphere's plasmon needs ε₁ near −3.5 and a small ε₂.", "From 1.67 eV to 3.39 eV, ε₁ is negative for one polarisation and positive for another, and that is the widest of several such stretches. But to count as hyperbolic it has to be larger in size than ε₂ in both, and no such range is 0.05 eV wide. Within that stretch it comes nearest at 2.08 eV, where ε is 5.8 + 7.7i across c and −8.4 + 12i along c."]}, "run_times": {"this_property": ["r²SCAN single point with independent-particle optics (9 atoms, 294 k-points, 147-point k-mesh for the optics, 128 bands, k·p interpolation between the k-points): 72 s on 4 vCPUs (AMD EPYC)."]}}